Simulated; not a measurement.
{"material": "amorphous Nb₂O₅ on InGaAs₂", "family": "amorphous insulators on silicon, germanium and other cubic channels", "design": {"channel": "InGaAs2", "host": "Nb", "guest": null, "share": 0.4, "nitrogen": 0}, "what": "one periodic stack of amorphous Nb₂O₅ and InGaAs₂(001), with two interfaces", "formula": "Ga24In24Nb40As40O112", "method": "A stack is periodic, with two abrupt interfaces on InGaAs₂(001), and has no native oxide, interlayer, hydrogen or fixed charge. Both of the channel's faces end in Ga and In. The insulator has just enough extra anions to take the electrons of the faces' cut bonds. The channel is an unstrained, ordered cell of eight atoms, and not a random alloy. The insulator was melted and quenched between the faces by the learned potential PET-MAD, with every mass set to 25 u, under restraints that keep the channel whole, its back bonds free of anions, the anions apart and the film unpolarised. Then r²SCAN relaxed it for up to about eight steps at one k-point, with the channel's inner planes held, and lined up the two sides by the potentials at their atoms. The insulator's edges are medians over 6 cells of the glass alone, which PET-MAD quenched and r²SCAN relaxed. They are from PBE0 with 1/ε∞ of exact exchange, in one snapshot of PET-MAD's zero-point and 300 K vibrations. The channel's edges are HSE06's at r²SCAN's lattice, with the valence edge raised as spin–orbit coupling raises r²SCAN's. The code is our DFT code, but for the channel's lattice and spin–orbit shift and the glass's ε∞, which are VASP's.", "check_against_measurements": {"summary": "This method failed its check, against internal photoemission from one group on 12 channels and photoemission from seven groups on silicon. Between channels, a change in the insulator's conduction edge over the channel's valence edge was 0.68 eV off (root mean square), where 0.5 was allowed and predicting no change gives 0.70. A change of insulator was 0.69 eV off for electrons, against 0.64, and 0.87 for holes, against 0.92. Without silica, both were about twice as far off as predicting no change. Against internal photoemission, the conduction edges of insulators other than silica lay 0.5 eV too low on silicon, on average, and 0.5 eV too high on germanium. Barriers for holes were 0.7 eV too high on average, and Al₂O₃'s and HfO₂'s on silicon 0.9 to 2.3 eV too high. Nine of the alloy channels weren't compared, SiGe among them. The channel's gap, which the barrier for electrons subtracts, is unchecked, as are the density, the permittivity and the bonds.", "properties": {}}, "caveats": ["The potential feels no long-range field, and it sets where the ions near the interface end up, and so the interface's dipole. Melting eight pairs again in r²SCAN moved their mean barriers by up to 0.7 eV, and the standard errors leave that out.", "A stack has a gap if r²SCAN gives it over 0.3 eV at its one k-point. The others are averaged in, and the mean is unsound if they are the majority.", "By our own rule, a cell is partly crystallised if its cations' strongest Bragg peak is over half a perfect crystal's. Glassy ones have 0.15 to 0.4 of it, and some lie between.", "The hybrid's gaps of these glasses can miss those of real films by about 2 eV either way. Silica's is 9.9 eV against a measured 8.9 (Afanas'ev and Stesmans, 2000)."], "this_stack": {"electron_barrier_ev": 0.411, "hole_barrier_ev": 4.336, "r2scan_gap_at_one_k_point_ev": 0.059}, "mean_of_all_stacks": {"electron_barrier_ev": 1.499, "hole_barrier_ev": 3.249, "percent_with_a_gap": 90.0}, "partly_crystallised": false, "strongest_bragg_peak_of_the_cations": 0.367, "mean_atom_of_the_channel_faces": {"bonds_to_insulator_anions": 2.375, "bonds_to_insulator_cations": 0.0, "bonds_along_the_face": 0.0, "share_with_under_four_bonds": 0.0}, "largest_force_left_ev_angstrom": 0.122, "quench_ps": 13.8, "structure_from_learned_potential": {"lattice_angstrom": [[11.782, 0.0, 0.0], [0.0, 11.782, 0.0], [0.0, 0.0, 40.685]], "sites_fractional": [["Ga", 0.0255, 0.0124, 0.3575], ["In", 0.2334, 0.2377, 0.3732], ["Ga", 0.985, 0.4964, 0.3576], ["In", 0.2815, 0.7798, 0.3729], ["Ga", 0.4859, 0.0098, 0.3593], ["In", 0.7827, 0.289, 0.3659], ["Ga", 0.513, 0.4881, 0.3588], ["In", 0.7224, 0.7453, 0.3683], ["As", 0.1206, 0.3714, 0.3292], ["As", 0.3705, 0.1392, 0.3256], ["As", 0.1329, 0.8703, 0.3262], ["As", 0.3853, 0.629, 0.3305], ["As", 0.631, 0.371, 0.3229], ["As", 0.8869, 0.1334, 0.3286], ["As", 0.6128, 0.8785, 0.3262], ["As", 0.8742, 0.636, 0.326], ["Ga", 0.0037, 0.2525, 0.2907], ["In", 0.2527, 0.0032, 0.2891], ["Ga", 0.0026, 0.7525, 0.2908], ["In", 0.2534, 0.5032, 0.292], ["Ga", 0.4998, 0.2494, 0.29], ["In", 0.7517, 0.0022, 0.291], ["Ga", 0.4998, 0.7492, 0.291], ["In", 0.7551, 0.506, 0.2882], ["As", 0.1151, 0.125, 0.2534], ["As", 0.385, 0.375, 0.2534], ["As", 0.1151, 0.625, 0.2534], ["As", 0.385, 0.875, 0.2534], ["As", 0.6151, 0.125, 0.2534], ["As", 0.885, 0.375, 0.2534], ["As", 0.6151, 0.625, 0.2534], ["As", 0.885, 0.875, 0.2534], ["Ga", 0.0, 0.0, 0.2172], ["In", 0.25, 0.25, 0.2172], ["Ga", 0.0, 0.5, 0.2172], ["In", 0.25, 0.75, 0.2172], ["Ga", 0.5, 0.0, 0.2172], ["In", 0.75, 0.25, 0.2172], ["Ga", 0.5, 0.5, 0.2172], ["In", 0.75, 0.75, 0.2172], ["As", 0.1151, 0.375, 0.181], ["As", 0.385, 0.125, 0.181], ["As", 0.1151, 0.875, 0.181], ["As", 0.385, 0.625, 0.181], ["As", 0.6151, 0.375, 0.181], ["As", 0.885, 0.125, 0.181], ["As", 0.6151, 0.875, 0.181], ["As", 0.885, 0.625, 0.181], ["Ga", 0.0, 0.25, 0.1448], ["In", 0.25, 0.0, 0.1448], ["Ga", 0.0, 0.75, 0.1448], ["In", 0.25, 0.5, 0.1448], ["Ga", 0.5, 0.25, 0.1448], ["In", 0.75, 0.0, 0.1448], ["Ga", 0.5, 0.75, 0.1448], ["In", 0.75, 0.5, 0.1448], ["As", 0.1151, 0.125, 0.1086], ["As", 0.385, 0.375, 0.1086], ["As", 0.1151, 0.625, 0.1086], ["As", 0.385, 0.875, 0.1086], ["As", 0.6151, 0.125, 0.1086], ["As", 0.885, 0.375, 0.1086], ["As", 0.6151, 0.625, 0.1086], ["As", 0.885, 0.875, 0.1086], ["Ga", 0.0014, 0.9968, 0.0742], ["In", 0.2483, 0.2552, 0.071], ["Ga", 0.0035, 0.4988, 0.0756], ["In", 0.2472, 0.7557, 0.0705], ["Ga", 0.4994, 0.9963, 0.0735], ["In", 0.7493, 0.2526, 0.0742], ["Ga", 0.5022, 0.4944, 0.0728], ["In", 0.7529, 0.7468, 0.0722], ["As", 0.128, 0.4065, 0.0381], ["As", 0.3789, 0.1133, 0.0375], ["As", 0.1038, 0.8795, 0.0346], ["As", 0.3903, 0.6235, 0.0365], ["As", 0.6227, 0.374, 0.0364], ["As", 0.8882, 0.127, 0.0413], ["As", 0.6235, 0.883, 0.0383], ["As", 0.8819, 0.6043, 0.0397], ["Ga", 0.0078, 0.266, 0.013], ["In", 0.2376, 0.007, 0.9968], ["Ga", 0.9893, 0.7305, 0.0048], ["In", 0.2477, 0.5496, 0.9923], ["Ga", 0.5257, 0.2178, 0.0085], ["In", 0.7558, 0.0152, 0.0004], ["Ga", 0.5352, 0.7263, 0.0065], ["In", 0.7541, 0.4944, 0.9954], ["O", 0.3495, 0.3478, 0.7344], ["Nb", 0.5854, 0.396, 0.673], ["Nb", 0.3674, 0.5492, 0.7643], ["O", 0.263, 0.4143, 0.9597], ["O", 0.3377, 0.8073, 0.5507], ["Nb", 0.6154, 0.1032, 0.6807], ["Nb", 0.2708, 0.4283, 0.6944], ["O", 0.4767, 0.8404, 0.7511], ["O", 0.8093, 0.9351, 0.7665], ["O", 0.9767, 0.9486, 0.3968], ["Nb", 0.5356, 0.7456, 0.7196], ["O", 0.6133, 0.5781, 0.3861], ["O", 0.7261, 0.5824, 0.8268], ["O", 0.2016, 0.3271, 0.4205], ["O", 0.4465, 0.7119, 0.9057], ["Nb", 0.3947, 0.3587, 0.9401], ["O", 0.7797, 0.5244, 0.4412], ["O", 0.4057, 0.9098, 0.3853], ["O", 0.2653, 0.5493, 0.7213], ["O", 0.2556, 0.8332, 0.9146], ["Nb", 0.3667, 0.0934, 0.446], ["O", 0.0807, 0.6218, 0.9098], ["Nb", 0.0758, 0.0255, 0.43], ["O", 0.7526, 0.1314, 0.7633], ["O", 0.3382, 0.8738, 0.9793], ["Nb", 0.7978, 0.7747, 0.6915], ["O", 0.7489, 0.7203, 0.5359], ["Nb", 0.5136, 0.582, 0.9213], ["O", 0.8775, 0.5823, 0.8826], ["O", 0.8665, 0.7727, 0.9777], ["O", 0.0472, 0.1608, 0.4542], ["O", 0.1364, 0.226, 0.9881], ["O", 0.9261, 0.973, 0.8974], ["O", 0.6923, 0.9157, 0.9597], ["O", 0.3927, 0.242, 0.7985], ["O", 0.8637, 0.6387, 0.6799], ["O", 0.1873, 0.382, 0.4991], ["O", 0.3769, 0.7179, 0.4133], ["O", 0.6793, 0.6298, 0.9264], ["O", 0.5284, 0.6472, 0.5656], ["O", 0.5145, 0.1341, 0.7095], ["O", 0.1003, 0.3113, 0.7767], ["Nb", 0.6809, 0.6925, 0.5718], ["O", 0.0756, 0.3925, 0.9302], ["Nb", 0.5808, 0.5459, 0.8294], ["O", 0.6858, 0.2938, 0.4082], ["O", 0.4806, 0.6044, 0.729], ["O", 0.4448, 0.949, 0.4525], ["Nb", 0.5959, 0.0842, 0.9335], ["O", 0.8649, 0.4017, 0.6445], ["O", 0.3492, 0.6861, 0.7827], ["Nb", 0.8354, 0.5425, 0.6392], ["O", 0.4567, 0.3643, 0.3831], ["O", 0.9015, 0.8897, 0.7046], ["O", 0.0119, 0.1752, 0.9253], ["O", 0.6957, 0.7337, 0.7254], ["O", 0.5276, 0.7523, 0.9613], ["O", 0.4392, 0.4524, 0.9022], ["O", 0.203, 0.1692, 0.746], ["Nb", 0.2438, 0.4247, 0.5415], ["O", 0.6016, 0.9074, 0.8031], ["O", 0.1329, 0.7739, 0.4019], ["O", 0.4763, 0.5064, 0.96], ["O", 0.4745, 0.9705, 0.9302], ["O", 0.4999, 0.7894, 0.6778], ["Nb", 0.4581, 0.8148, 0.8], ["O", 0.4451, 0.2846, 0.9765], ["O", 0.3364, 0.3251, 0.5557], ["O", 0.2697, 0.1834, 0.4725], ["Nb", 0.7534, 0.2784, 0.739], ["O", 0.6114, 0.1157, 0.9822], ["O", 0.2667, 0.4495, 0.786], ["Nb", 0.3972, 0.8341, 0.9389], ["O", 0.6539, 0.8308, 0.5967], ["O", 0.6577, 0.327, 0.7755], ["Nb", 0.0113, 0.0077, 0.9382], ["Nb", 0.1568, 0.7272, 0.936], ["O", 0.5534, 0.003, 0.6462], ["Nb", 0.5365, 0.2513, 0.4083], ["Nb", 0.7457, 0.658, 0.8792], ["Nb", 0.995, 0.7751, 0.4216], ["O", 0.6134, 0.2521, 0.6561], ["O", 0.3651, 0.9026, 0.8192], ["O", 0.9947, 0.5902, 0.6256], ["Nb", 0.1386, 0.5397, 0.6152], ["O", 0.0352, 0.5627, 0.3962], ["O", 0.6616, 0.3819, 0.713], ["Nb", 0.2732, 0.2913, 0.7705], ["O", 0.0562, 0.8519, 0.9451], ["Nb", 0.7289, 0.7634, 0.957], ["Nb", 0.9385, 0.5066, 0.43], ["Nb", 0.6231, 0.5583, 0.4331], ["Nb", 0.559, 0.8484, 0.634], ["O", 0.8042, 0.0059, 0.8357], ["Nb", 0.1466, 0.2924, 0.4599], ["O", 0.5009, 0.1867, 0.4506], ["O", 0.6047, 0.5633, 0.8767], ["O", 0.1344, 0.4448, 0.5788], ["O", 0.7701, 0.588, 0.5983], ["O", 0.2243, 0.9955, 0.4372], ["O", 0.1364, 0.3358, 0.7054], ["O", 0.2842, 0.2443, 0.9221], ["O", 0.4949, 0.4933, 0.7895], ["O", 0.0145, 0.8971, 0.4535], ["O", 0.9048, 0.3001, 0.98], ["O", 0.791, 0.7891, 0.9106], ["O", 0.8701, 0.3726, 0.9057], ["O", 0.5608, 0.6909, 0.4524], ["O", 0.8918, 0.5371, 0.9556], ["O", 0.9153, 0.018, 0.9718], ["O", 0.3559, 0.1585, 0.405], ["O", 0.5108, 0.6915, 0.8278], ["O", 0.5683, 0.3751, 0.8407], ["Nb", 0.9656, 0.5021, 0.9188], ["O", 0.2363, 0.6538, 0.605], ["O", 0.9794, 0.6459, 0.4513], ["O", 0.1631, 0.055, 0.9517], ["O", 0.2035, 0.4707, 0.6533], ["O", 0.1038, 0.6623, 0.9807], ["O", 0.666, 0.9956, 0.8943], ["O", 0.4362, 0.7858, 0.6141], ["O", 0.7556, 0.7898, 0.8524], ["O", 0.755, 0.1479, 0.9326], ["O", 0.2941, 0.6652, 0.9524], ["O", 0.315, 0.5668, 0.5461], ["O", 0.6192, 0.8303, 0.4029], ["Nb", 0.5509, 0.2788, 0.8062], ["O", 0.5649, 0.1222, 0.3825], ["O", 0.6948, 0.9719, 0.7032], ["Nb", 0.7902, 0.9246, 0.8786], ["O", 0.7033, 0.3801, 0.9569], ["Nb", 0.8169, 0.2891, 0.9418], ["O", 0.1128, 0.1081, 0.386], ["O", 0.425, 0.4183, 0.6761], ["O", 0.7102, 0.7986, 0.6558], ["O", 0.662, 0.514, 0.6545], ["O", 0.6782, 0.6593, 0.9935], ["Nb", 0.3714, 0.6927, 0.5736], ["Nb", 0.714, 0.0134, 0.799], ["O", 0.8597, 0.7461, 0.4001], ["O", 0.6151, 0.1405, 0.8158], ["O", 0.8891, 0.4128, 0.3865], ["O", 0.9686, 0.1091, 0.7301], ["Nb", 0.0591, 0.245, 0.7372], ["O", 0.0085, 0.3952, 0.4547], ["O", 0.5421, 0.4392, 0.4432], ["Nb", 0.143, 0.2485, 0.9429], ["Nb", 0.8306, 0.0188, 0.7274], ["Nb", 0.4874, 0.8172, 0.4262], ["O", 0.8993, 0.3253, 0.742], ["O", 0.7625, 0.1694, 0.7029], ["O", 0.5243, 0.2063, 0.9204]]}, "structure_after_r2scan": {"lattice_angstrom": [[11.782, 0.0, 0.0], [0.0, 11.782, 0.0], [0.0, 0.0, 40.685]], "sites_fractional": [["Ga", 0.0202, 0.0008, 0.3545], ["In", 0.2277, 0.2226, 0.3703], ["Ga", 0.9806, 0.4995, 0.3565], ["In", 0.2811, 0.7772, 0.3707], ["Ga", 0.4853, 0.0065, 0.3589], ["In", 0.7784, 0.2849, 0.3649], ["Ga", 0.5089, 0.4814, 0.3574], ["In", 0.7152, 0.7375, 0.3678], ["As", 0.1165, 0.3697, 0.3291], ["As", 0.3713, 0.1353, 0.3242], ["As", 0.1315, 0.8634, 0.324], ["As", 0.3847, 0.6254, 0.3295], ["As", 0.6299, 0.3677, 0.3218], ["As", 0.8851, 0.131, 0.3278], ["As", 0.6113, 0.8754, 0.3256], ["As", 0.8722, 0.6384, 0.3249], ["Ga", 0.0019, 0.2519, 0.2904], ["In", 0.2506, 0.0005, 0.2885], ["Ga", 0.001, 0.7506, 0.2895], ["In", 0.2505, 0.5002, 0.292], ["Ga", 0.4988, 0.2481, 0.2894], ["In", 0.75, 0.0007, 0.291], ["Ga", 0.4982, 0.747, 0.2906], ["In", 0.754, 0.5051, 0.2881], ["As", 0.1151, 0.125, 0.2534], ["As", 0.385, 0.375, 0.2534], ["As", 0.1151, 0.625, 0.2534], ["As", 0.385, 0.875, 0.2534], ["As", 0.6151, 0.125, 0.2534], ["As", 0.885, 0.375, 0.2534], ["As", 0.6151, 0.625, 0.2534], ["As", 0.885, 0.875, 0.2534], ["Ga", 0.0, 0.0, 0.2172], ["In", 0.25, 0.25, 0.2172], ["Ga", 0.0, 0.5, 0.2172], ["In", 0.25, 0.75, 0.2172], ["Ga", 0.5, 0.0, 0.2172], ["In", 0.75, 0.25, 0.2172], ["Ga", 0.5, 0.5, 0.2172], ["In", 0.75, 0.75, 0.2172], ["As", 0.1151, 0.375, 0.181], ["As", 0.385, 0.125, 0.181], ["As", 0.1151, 0.875, 0.181], ["As", 0.385, 0.625, 0.181], ["As", 0.6151, 0.375, 0.181], ["As", 0.885, 0.125, 0.181], ["As", 0.6151, 0.875, 0.181], ["As", 0.885, 0.625, 0.181], ["Ga", 0.0, 0.25, 0.1448], ["In", 0.25, 0.0, 0.1448], ["Ga", 0.0, 0.75, 0.1448], ["In", 0.25, 0.5, 0.1448], ["Ga", 0.5, 0.25, 0.1448], ["In", 0.75, 0.0, 0.1448], ["Ga", 0.5, 0.75, 0.1448], ["In", 0.75, 0.5, 0.1448], ["As", 0.1151, 0.125, 0.1086], ["As", 0.385, 0.375, 0.1086], ["As", 0.1151, 0.625, 0.1086], ["As", 0.385, 0.875, 0.1086], ["As", 0.6151, 0.125, 0.1086], ["As", 0.885, 0.375, 0.1086], ["As", 0.6151, 0.625, 0.1086], ["As", 0.885, 0.875, 0.1086], ["Ga", 0.0008, 0.9971, 0.0733], ["In", 0.2465, 0.2567, 0.0706], ["Ga", 0.0034, 0.4995, 0.0745], ["In", 0.2483, 0.7532, 0.0701], ["Ga", 0.4983, 0.997, 0.073], ["In", 0.7499, 0.2519, 0.0739], ["Ga", 0.5014, 0.4948, 0.0722], ["In", 0.7514, 0.7484, 0.0723], ["As", 0.1258, 0.4058, 0.0355], ["As", 0.3744, 0.1123, 0.0364], ["As", 0.1016, 0.8758, 0.0331], ["As", 0.3869, 0.6191, 0.0344], ["As", 0.622, 0.3721, 0.0352], ["As", 0.8876, 0.127, 0.039], ["As", 0.6229, 0.8828, 0.0368], ["As", 0.8797, 0.6062, 0.0385], ["Ga", 0.999, 0.2699, 0.0096], ["In", 0.2308, 0.0072, 0.9956], ["Ga", 0.9852, 0.7295, 0.0023], ["In", 0.246, 0.5416, 0.9885], ["Ga", 0.5221, 0.2164, 0.0075], ["In", 0.7552, 0.0157, 0.9985], ["Ga", 0.5336, 0.7256, 0.0056], ["In", 0.7531, 0.495, 0.9947], ["O", 0.3547, 0.3299, 0.7246], ["Nb", 0.5859, 0.3662, 0.6602], ["Nb", 0.3706, 0.5147, 0.7539], ["O", 0.2582, 0.4061, 0.954], ["O", 0.343, 0.7895, 0.5358], ["Nb", 0.6207, 0.0751, 0.6693], ["Nb", 0.273, 0.4071, 0.6828], ["O", 0.4766, 0.8061, 0.7365], ["O", 0.8076, 0.9183, 0.7569], ["O", 0.97, 0.9302, 0.3927], ["Nb", 0.535, 0.7055, 0.7068], ["O", 0.609, 0.5726, 0.3848], ["O", 0.7171, 0.5546, 0.8048], ["O", 0.1833, 0.31, 0.416], ["O", 0.4487, 0.6877, 0.9046], ["Nb", 0.3951, 0.3444, 0.9369], ["O", 0.7679, 0.5124, 0.4413], ["O", 0.4041, 0.9047, 0.3838], ["O", 0.2689, 0.5265, 0.7098], ["O", 0.2592, 0.8219, 0.9102], ["Nb", 0.3603, 0.0844, 0.4438], ["O", 0.0833, 0.6175, 0.9068], ["Nb", 0.071, 0.0008, 0.4262], ["O", 0.7545, 0.1124, 0.7518], ["O", 0.3339, 0.8819, 0.9744], ["Nb", 0.7986, 0.7552, 0.6794], ["O", 0.7331, 0.6961, 0.5217], ["Nb", 0.5235, 0.5642, 0.9194], ["O", 0.8811, 0.5863, 0.8779], ["O", 0.8605, 0.7744, 0.9748], ["O", 0.0366, 0.1382, 0.4495], ["O", 0.1248, 0.2275, 0.9839], ["O", 0.9213, 0.9771, 0.8913], ["O", 0.6904, 0.923, 0.9562], ["O", 0.3964, 0.2266, 0.7874], ["O", 0.8591, 0.6166, 0.6675], ["O", 0.1668, 0.3654, 0.4942], ["O", 0.3752, 0.7103, 0.4108], ["O", 0.6823, 0.6298, 0.9242], ["O", 0.5213, 0.622, 0.5561], ["O", 0.5193, 0.1052, 0.698], ["O", 0.0999, 0.2807, 0.7646], ["Nb", 0.6747, 0.6671, 0.5589], ["O", 0.0708, 0.3871, 0.9249], ["Nb", 0.5871, 0.531, 0.8217], ["O", 0.6804, 0.291, 0.4067], ["O", 0.4891, 0.5627, 0.7184], ["O", 0.441, 0.9419, 0.4512], ["Nb", 0.5925, 0.0775, 0.9325], ["O", 0.8715, 0.3847, 0.6287], ["O", 0.3532, 0.6553, 0.7694], ["Nb", 0.8335, 0.5244, 0.626], ["O", 0.4512, 0.3566, 0.3806], ["O", 0.9041, 0.8648, 0.6946], ["O", 0.0188, 0.1711, 0.9182], ["O", 0.694, 0.7079, 0.7121], ["O", 0.5303, 0.7583, 0.9602], ["O", 0.468, 0.4266, 0.9], ["O", 0.2111, 0.1466, 0.733], ["Nb", 0.2367, 0.4065, 0.5336], ["O", 0.5946, 0.8934, 0.7897], ["O", 0.1319, 0.7682, 0.3984], ["O", 0.4615, 0.508, 0.9567], ["O", 0.4799, 0.957, 0.925], ["O", 0.5067, 0.7423, 0.6635], ["Nb", 0.4572, 0.7906, 0.7862], ["O", 0.4417, 0.2868, 0.9756], ["O", 0.3319, 0.3052, 0.5454], ["O", 0.257, 0.1739, 0.4683], ["Nb", 0.757, 0.2566, 0.7277], ["O", 0.6044, 0.1124, 0.9801], ["O", 0.2589, 0.4239, 0.7737], ["Nb", 0.3954, 0.826, 0.9368], ["O", 0.6493, 0.8038, 0.5841], ["O", 0.6627, 0.312, 0.7632], ["Nb", 0.0104, 0.0101, 0.9339], ["Nb", 0.1536, 0.7253, 0.9334], ["O", 0.5562, 0.9748, 0.6356], ["Nb", 0.5309, 0.2476, 0.4074], ["Nb", 0.75, 0.6635, 0.8793], ["Nb", 0.9934, 0.7492, 0.418], ["O", 0.6171, 0.2223, 0.6437], ["O", 0.3553, 0.8733, 0.8032], ["O", 0.9897, 0.5838, 0.6138], ["Nb", 0.1353, 0.5332, 0.606], ["O", 0.0193, 0.5723, 0.3955], ["O", 0.6625, 0.3522, 0.6996], ["Nb", 0.275, 0.2653, 0.7593], ["O", 0.0532, 0.8521, 0.9386], ["Nb", 0.7204, 0.7677, 0.9558], ["Nb", 0.9234, 0.4967, 0.4291], ["Nb", 0.6126, 0.5488, 0.4317], ["Nb", 0.5574, 0.822, 0.6221], ["O", 0.7899, 0.9912, 0.8272], ["Nb", 0.1276, 0.2725, 0.455], ["O", 0.4917, 0.1813, 0.4492], ["O", 0.6214, 0.5674, 0.8676], ["O", 0.1334, 0.4302, 0.572], ["O", 0.7695, 0.5662, 0.5848], ["O", 0.222, 0.9829, 0.4336], ["O", 0.1421, 0.3108, 0.693], ["O", 0.2849, 0.2344, 0.9188], ["O", 0.4891, 0.4578, 0.7822], ["O", 0.0146, 0.8725, 0.4497], ["O", 0.8916, 0.3024, 0.9766], ["O", 0.7807, 0.7991, 0.9081], ["O", 0.8605, 0.3759, 0.902], ["O", 0.5523, 0.6798, 0.4514], ["O", 0.8931, 0.5333, 0.9518], ["O", 0.9112, 0.0215, 0.9663], ["O", 0.3524, 0.1496, 0.4028], ["O", 0.509, 0.6728, 0.8147], ["O", 0.5839, 0.3585, 0.8311], ["Nb", 0.9654, 0.5, 0.9149], ["O", 0.2302, 0.6458, 0.5927], ["O", 0.9741, 0.6288, 0.4513], ["O", 0.1602, 0.0535, 0.9495], ["O", 0.2038, 0.4656, 0.6438], ["O", 0.0971, 0.6618, 0.9769], ["O", 0.6683, 0.0038, 0.8898], ["O", 0.4311, 0.7748, 0.6012], ["O", 0.7531, 0.7825, 0.849], ["O", 0.7426, 0.1607, 0.929], ["O", 0.2907, 0.6701, 0.9524], ["O", 0.3087, 0.5501, 0.5351], ["O", 0.6138, 0.8236, 0.4025], ["Nb", 0.5529, 0.2751, 0.7948], ["O", 0.5642, 0.1195, 0.3814], ["O", 0.7027, 0.9438, 0.6908], ["Nb", 0.7871, 0.927, 0.874], ["O", 0.6881, 0.3982, 0.9527], ["Nb", 0.8006, 0.3024, 0.9391], ["O", 0.1109, 0.09, 0.3828], ["O", 0.4251, 0.3878, 0.6639], ["O", 0.7176, 0.7804, 0.6424], ["O", 0.6616, 0.4845, 0.6413], ["O", 0.6741, 0.6569, 0.9909], ["Nb", 0.3657, 0.677, 0.5607], ["Nb", 0.7085, 0.999, 0.7892], ["O", 0.8491, 0.7309, 0.4005], ["O", 0.6134, 0.1303, 0.8013], ["O", 0.8841, 0.4133, 0.3844], ["O", 0.9732, 0.0824, 0.7188], ["Nb", 0.063, 0.2189, 0.7248], ["O", 0.9923, 0.3777, 0.4508], ["O", 0.5292, 0.4287, 0.4398], ["Nb", 0.142, 0.2468, 0.9392], ["Nb", 0.8336, 0.9956, 0.7172], ["Nb", 0.4824, 0.8094, 0.4256], ["O", 0.9041, 0.3011, 0.7281], ["O", 0.7653, 0.1428, 0.6916], ["O", 0.5094, 0.1954, 0.9208]]}, "definitions": "The barrier for holes is the channel's valence edge less the insulator's, and that for electrons is the insulator's conduction edge less the channel's. By our own rule, the glass's valence edge passes over one filled level for every 20 anions, which in oxides usually puts it 0.2 to 0.7 eV under the highest, and with nitrogen can put it further. Its conduction edge passes over up to as many empty levels that are spread over fewer than ten atoms.", "run_times": ["r²SCAN and HSE06 on the channel's crystal in our DFT code (8 atoms): 279 s on 16 vCPUs (AMD EPYC).", "melt, quench and vibrations of the glass with PET-MAD, 6 runs (98 atoms): 1,696 to 1,790 s each on 4 vCPUs (Intel Xeon).", "r²SCAN relaxation of the glass in our DFT code, 6 runs (98 atoms): 217 to 749 s each on 16 vCPUs (AMD EPYC, Intel Xeon).", "levels of the glass in our DFT code, once with HSE06 and twice with dielectric-dependent PBE0, 6 runs (98 atoms): 242 to 459 s each on 16 vCPUs (AMD EPYC).", "melt and quench of the insulator on the channel with PET-MAD, 10 runs (240 atoms): 954 to 1,550 s each on 16 vCPUs (AMD EPYC, Intel Xeon).", "r²SCAN relaxation of the stack in our DFT code, 10 runs (240 atoms): 409 to 999 s each on 16 vCPUs (AMD EPYC, Intel Xeon)."]}